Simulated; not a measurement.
{"formula": "Rb3PtH5", "space_group": "P4/mbm", "property": "orbital make-up of the electronic states", "method": {"name": "r²SCAN, with Löwdin's projections of the states", "program": "our DFT code", "known_error": "In our tests on 61 crystals, our DFT code and VASP agreed within 0.05 eV on a centre and 1 point on a share nine times in ten, but another choice of orbitals often changes a share by 10 to 60% of itself, and typically moves a centre by 0.1 eV, or by 0.3 for an early metal's d and 0.7 for a metal's p."}, "notes": ["Our DFT code projects the states on free atoms' orbitals, made orthogonal by Löwdin's method, and our own script averages over energy, so counts and shares are approximate.", "A shell's centre is the mean energy of the middle 80% of its filled states, over all its element's atoms, and its marks are the means around their 10% and 90% points. Its count includes its share of the bonds, so a formally empty shell has one too.", "Energies are from the valence-band top, and states are counted down to −12 eV, or −17 for Rb 4p. A shell may have gaps between its marks, so its centre is a mean and needn't be a level. Weight in a distant band can pull a mark far out, and the centre too.", "The shares of the highest filled and the lowest empty state are means over any states that are degenerate with them. Those within 0.3 eV can differ, since a flatter band nearby can outweigh that state.", "These states are calculated without spin–orbit coupling, which would split Pt 5d and Rb 4p.", "The remaining notes are on the crystal's structure and ground state.", "The gap in r²SCAN is typically 20 to 30% too narrow, by our tests."], "caution": "Some of these results are doubtful; see the notes after them.", "values": {"filled_shells": {"Rb 4p": {"electrons_per_atom": 6.0, "centre_eV": -10.65, "lower_mark_eV": -10.9, "upper_mark_eV": -10.4}, "Pt 5d": {"electrons_per_atom": 9.1, "centre_eV": -1.54, "lower_mark_eV": -5.0, "upper_mark_eV": -0.8}, "H 1s": {"electrons_per_atom": 1.4, "centre_eV": -2.22, "lower_mark_eV": -5.5, "upper_mark_eV": -0.5}}, "shares_within_0.3_eV_of_the_valence_band_top_percent": {"H 1s": 86, "Pt 5d": 1, "the rest": 13}, "shares_within_0.3_eV_of_the_conduction_band_bottom_percent": {"H 1s": 8, "Pt 5d": 1, "the rest": 91}, "shares_of_the_highest_filled_state_percent": {"H 1s": 94, "the rest": 6}, "shares_of_the_lowest_empty_state_percent": {"H 1s": 8, "the rest": 92}}, "structure": {"cell": {"a": 7.733, "c": 5.961}, "sites": [["Rb", "2a", 0, 0, 0], ["Rb", "4h", 0.184, 0.684, 0.5], ["Pt", "2d", 0, 0.5, 0], ["H", "2b", 0, 0, 0.5], ["H", "8k", 0.3921, 0.8921, 0.1928]], "relaxed_in": "r²SCAN", "starting_structure": "a calculated one from the Materials Project"}, "ground_state": {"method": "r²SCAN", "program": "our DFT code", "energy_above_hull_meV_per_atom": 4, "magnetic_order": "none"}, "notes_on_the_results": {"notes": ["The highest energy at which Rb 4p holds most of the states is −10.30 eV, and the next band begins 4.50 eV above that.", "The rest of the states lies in shells that aren't named, such as most elements' outer s, or in no orbital, as between the atoms. At the conduction-band bottom it is so large that the named shells are a poor description. Most metals' empty p shells aren't projected on, so their neighbours' counts and shares take in part of that weight."]}, "run_times": {"this_property": ["Our DFT code, r²SCAN single point with density of states (18 atoms, 80 k-points, 490-point k-mesh for the density of states): 17 s on 16 vCPUs (AMD EPYC)."]}}